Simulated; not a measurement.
{"formula": "Cr(SO4)F", "space_group": "P-1", "property": "phonon spectrum", "method": {"name": "harmonic phonons by finite displacements in r²SCAN+U", "program": "The DFT code for the forces and phonopy 4.13 for the interpolation, with our own scripts for the force constants and sums", "known_error": "In our tests of r²SCAN on magnetic insulators, mostly with a U, the highest optical frequency at Γ, without any longitudinal shift, was typically 1% from the measured one and at worst 35% (17 crystals), and the entropy, which lacks the spins' part, up to 22% too low (4)."}, "notes": ["The force constants are from frozen waves at 8 distinct wavevectors, on a superlattice that is at least 10 Å across.", "The LO–TO splitting is from Born charges and ε∞ found by perturbation theory with PBEsol+U, on the crystal as relaxed in PBEsol+U, with a U of 2.8 eV on Cr, so the longitudinal modes and the highest frequency are less sure than the rest.", "The optical frequencies at Γ are without the shift of the longitudinal modes.", "The sums over the modes are given whether or not the crystal survives to each temperature, and leave out anharmonicity, thermal expansion and the spins' part.", "An instability between the calculated wavevectors could be missed, as could a weak one to a uniform strain.", "The Debye temperature is that of a Debye spectrum with the same mean frequency, and can lie far from the usual one, which rests on the sound waves.", "Wavevectors q are in the reciprocal axes of the conventional cell.", "The remaining notes are on the crystal's structure and ground state.", "In our tests on oxides, the gap in r²SCAN with a U missed measured ones by 0.5 eV on average, and was about as often too wide as too narrow.", "r²SCAN+U can choose the wrong magnetic order, or give one to a crystal that really has none."], "caution": "Some of these results are doubtful; see the notes after them.", "structure": {"cell": {"a": 5.146, "b": 5.081, "c": 7.279, "alpha": 67.93, "beta": 68.33, "gamma": 83.43}, "sites": [["Cr", "1a", 0, 0, 0], ["Cr", "1g", 0, 0.5, 0.5], ["S", "2i", 0.3577, 0.0674, 0.2627], ["O", "2i", 0.2383, 0.1972, 0.4252], ["O", "2i", 0.2131, 0.1684, 0.1079], ["O", "2i", 0.3445, 0.8452, 0.8451], ["O", "2i", 0.3344, 0.7544, 0.3667], ["F", "2i", 0.0598, 0.3523, 0.7643]], "relaxed_in": "r²SCAN+U (U = 1 eV on Cr)", "starting_structure": "a calculated one from the Open Quantum Materials Database"}, "values": {"has_imaginary_modes": false, "highest_frequency_cm-1": 1253, "optical_frequencies_at_gamma_cm-1": [78, 135, 137, 154, 180, 225, 226, 234, 251, 261, 270, 286, 294, 308, 312, 328, 370, 394, 432, 436, 482, 498, 516, 520, 559, 605, 608, 631, 639, 653, 673, 1042, 1052, 1077, 1100, 1102, 1102, 1114, 1196], "highest_longitudinal_frequency_at_gamma_cm-1": 1240, "frequencies_at_zone_boundary_cm-1": {"q = (0, 0, 1/2)": [66, 95, 99, 123, 129, 135, 145, 163, 209, 210, 219, 229, 259, 269, 271, 302, 341, 350, 375, 376, 394, 398, 432, 449, 506, 513, 581, 582, 606, 610, 637, 638, 663, 665, 1044, 1051, 1092, 1099, 1107, 1110, 1198, 1205], "q = (0, 1/2, 0)": [69, 83, 92, 138, 149, 170, 176, 193, 212, 221, 234, 236, 244, 252, 283, 294, 328, 344, 359, 366, 391, 395, 439, 442, 508, 509, 563, 572, 601, 614, 630, 646, 667, 676, 1044, 1044, 1089, 1096, 1107, 1116, 1156, 1230], "q = (1/2, 0, 0)": [74, 89, 122, 135, 154, 155, 160, 194, 198, 215, 223, 239, 248, 264, 295, 304, 313, 319, 330, 362, 414, 431, 440, 473, 511, 514, 522, 564, 601, 616, 620, 649, 654, 675, 1046, 1046, 1080, 1098, 1108, 1112, 1154, 1253], "q = (0, 1/2, 1/2)": [78, 86, 87, 121, 145, 156, 190, 203, 206, 212, 223, 243, 260, 261, 268, 290, 316, 320, 325, 354, 425, 439, 440, 466, 502, 516, 525, 564, 597, 623, 625, 645, 653, 680, 1047, 1051, 1083, 1101, 1105, 1110, 1154, 1248], "q = (1/2, 0, 1/2)": [89, 107, 123, 124, 144, 152, 193, 195, 196, 209, 229, 233, 249, 265, 283, 294, 335, 345, 367, 370, 385, 391, 438, 439, 511, 513, 564, 573, 596, 617, 634, 641, 664, 671, 1042, 1042, 1094, 1096, 1097, 1110, 1168, 1237], "q = (1/2, 1/2, 1/2)": [102, 129, 142, 149, 161, 166, 177, 192, 217, 234, 236, 240, 241, 267, 267, 292, 301, 311, 320, 363, 405, 427, 452, 460, 507, 515, 536, 561, 592, 624, 630, 643, 656, 667, 1040, 1048, 1074, 1102, 1118, 1124, 1182, 1224], "q = (1/2, 1/2, 0)": [116, 119, 131, 157, 165, 167, 191, 202, 211, 222, 238, 243, 250, 256, 263, 283, 321, 343, 351, 361, 387, 394, 439, 440, 508, 513, 565, 566, 606, 618, 623, 644, 659, 668, 1043, 1044, 1088, 1098, 1112, 1114, 1202, 1206]}, "dispersion_cm-1": {"(ζ, 0, 0)": {"ζ = 0": [0, 0, 0, 78, 135, 137, 155, 180, 225, 226, 234, 251, 262, 270, 286, 294, 312, 322, 331, 385, 419, 431, 440, 485, 498, 516, 534, 559, 608, 610, 631, 641, 653, 674, 1043, 1052, 1077, 1101, 1102, 1114, 1196, 1235], "ζ = 1/4*": [57, 68, 112, 119, 131, 142, 154, 175, 213, 222, 233, 241, 251, 266, 278, 299, 300, 333, 353, 368, 417, 432, 438, 478, 508, 516, 523, 563, 604, 608, 630, 646, 652, 675, 1041, 1052, 1083, 1096, 1106, 1114, 1174, 1245], "ζ = 1/2": [74, 89, 122, 135, 154, 155, 160, 194, 198, 215, 223, 239, 248, 264, 295, 304, 313, 319, 330, 362, 414, 431, 440, 473, 511, 514, 522, 564, 601, 616, 620, 649, 654, 675, 1046, 1046, 1080, 1098, 1108, 1112, 1154, 1253]}, "(0, ζ, 0)": {"ζ = 0": [0, 0, 0, 78, 135, 137, 156, 180, 225, 226, 238, 251, 262, 270, 286, 294, 312, 320, 331, 379, 398, 431, 444, 483, 498, 519, 554, 559, 608, 616, 631, 639, 653, 675, 1048, 1052, 1084, 1101, 1102, 1114, 1196, 1202], "ζ = 1/4*": [50, 51, 86, 97, 131, 152, 175, 192, 212, 222, 231, 241, 250, 274, 284, 296, 323, 328, 345, 369, 388, 435, 437, 456, 503, 513, 556, 569, 602, 615, 629, 645, 660, 678, 1045, 1048, 1086, 1100, 1102, 1116, 1170, 1222], "ζ = 1/2": [69, 83, 92, 138, 149, 170, 176, 193, 212, 221, 234, 236, 244, 252, 283, 294, 328, 344, 359, 366, 391, 395, 439, 442, 508, 509, 563, 572, 601, 614, 630, 646, 667, 676, 1044, 1044, 1089, 1096, 1107, 1116, 1156, 1230]}, "(0, 0, ζ)": {"ζ = 0": [0, 0, 0, 78, 135, 137, 154, 180, 225, 230, 234, 251, 261, 270, 286, 294, 311, 312, 340, 392, 395, 431, 436, 482, 498, 519, 559, 577, 608, 609, 631, 648, 653, 673, 1042, 1052, 1092, 1100, 1102, 1114, 1196, 1199], "ζ = 1/4*": [45, 62, 83, 87, 130, 142, 151, 174, 214, 224, 228, 236, 256, 272, 281, 297, 323, 334, 345, 392, 395, 424, 435, 460, 501, 517, 572, 580, 606, 610, 632, 643, 657, 670, 1043, 1052, 1092, 1099, 1104, 1112, 1197, 1202], "ζ = 1/2": [66, 95, 99, 123, 129, 135, 145, 163, 209, 210, 219, 229, 259, 269, 271, 302, 341, 350, 375, 376, 394, 398, 432, 449, 506, 513, 581, 582, 606, 610, 637, 638, 663, 665, 1044, 1051, 1092, 1099, 1107, 1110, 1198, 1205]}}, "density_of_states": {"bin_width_cm-1": 100, "percent_of_modes": [4, 15, 18, 12, 8, 11, 13, 0, 0, 0, 9, 8, 2]}, "mean_frequency_cm-1": 500, "mean_frequency_by_element_cm-1": {"Cr": 320, "S": 695, "O": 536, "F": 340}, "debye_temperature_of_the_mean_frequency_K": 959, "widest_gap_cm-1": 351, "branch_groups": [{"branches": 24, "range_cm-1": [0, 485], "kinetic_energy_percent": {"O": 52, "Cr": 22, "F": 18}}, {"branches": 10, "range_cm-1": [498, 681], "kinetic_energy_percent": {"O": 61, "F": 16, "S": 15}}, {"branches": 2, "range_cm-1": [1032, 1055], "kinetic_energy_percent": {"O": 95}}, {"branches": 4, "range_cm-1": [1074, 1126], "kinetic_energy_percent": {"O": 60, "S": 40}}, {"branches": 2, "range_cm-1": [1154, 1253], "kinetic_energy_percent": {"O": 60, "S": 39}}], "zero_point_energy_meV_per_atom": 92.9, "vibrational_free_energy_meV_per_atom": {"50 K": 93, "100 K": 92, "200 K": 85, "298 K": 72, "600 K": 2, "1000 K": -143}, "vibrational_entropy_J_per_K_mol_atoms": {"50 K": 0.8, "100 K": 3.4, "200 K": 9.7, "298 K": 15.4, "600 K": 28.7, "1000 K": 40.3}, "isochoric_heat_capacity_J_per_K_mol_atoms": {"50 K": 1.9, "100 K": 6.0, "200 K": 12.3, "298 K": 16.2, "600 K": 21.5, "1000 K": 23.5}, "isochoric_specific_heat_at_298_K_J_per_g_K": 0.677, "mean_on_site_force_constant_N_per_m": {"Cr": 388, "S": 1224, "O": 388, "F": 157}, "rms_displacement_along_one_axis_at_298_K_Å": null, "rms_displacement_along_one_axis_at_0_K_Å": null, "rms_displacement_by_axis_at_298_K_Å": null}, "ground_state": {"method": "r²SCAN+U", "program": "dft", "energy_above_hull_meV_per_atom": 0, "magnetic_order": "antiferromagnetic"}, "notes_on_the_results": {"notes": ["No mode is imaginary at the wavevectors that were calculated. Between them the interpolation dips to 17i cm⁻¹ in a few modes, which is probably its own error.", "The zone's boundary is listed only where a wave doubles the cell. The softest mode there has 64% of its kinetic energy on O, 17% on S and 12% on Cr. O moves furthest.", "The displacements are unsettled and may be far off, and the sums at 50 to 200 K are less sure than the rest, since they rest on the longest waves, which the interpolation makes too soft.", "The forces are those of its calculated antiferromagnetic order at 0 K.", "The dispersion's lines are in the reciprocal axes of the conventional cell, and run from Γ up to the wave that doubles the primitive cell. A point with * is interpolated, which is least sure for the lowest branches, and can make a real mode imaginary. At ζ = 0 the longitudinal modes have their shift for that direction. Here the interpolation may well make the lowest modes too soft."]}, "run_times": {"this_property": ["r²SCAN+U single point, 207 runs (spin-polarised): from 11 s (28 atoms, 48 k-points) to 39 s (56 atoms, 24 k-points) on 16 vCPUs (AMD EPYC), summing to 83 min.", "PBEsol+U single point, 2 runs (28 atoms, spin-polarised): 11 s (40 k-points) and 19 s (140 k-points) on 16 vCPUs (AMD EPYC).", "PBEsol+U relaxation (28 atoms, 40 k-points, spin-polarised, 10 steps): 33 s on 16 vCPUs (AMD EPYC).", "PBEsol+U single point with band energies, 2 runs (28 atoms, 140 k-points, spin-polarised): 31 s (bands at 37 k-points) and 39 s (bands at 116 k-points) on 16 vCPUs (AMD EPYC).", "PBEsol+U DFPT permittivity and Born charges with their ground state (28 atoms, 60 k-points, further k-points of its own for the field's response, spin-polarised): 35 s on 16 vCPUs (AMD EPYC).", "phonopy, phonon spectrum and thermal properties from given force constants (14 atoms): 21 s on 4 vCPUs (Intel Xeon).", "phonopy, phonon density of states from given force constants (14 atoms): 10 s on 4 vCPUs (Intel Xeon).", "phonopy, phonon dispersion from given force constants (14 atoms): 2 s on 4 vCPUs (Intel Xeon).", "Together these used 23 vCPU-hours."]}}